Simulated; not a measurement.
{"formula": "Fe3Co4", "space_group": "I4/mmm", "property": "magnetic moments under pressure", "method": {"name": "r²SCAN, from cells of slightly less and more volume with the shape and atoms relaxed, at 0 K", "program": "dft", "known_error": "In our tests of r²SCAN on three strongly magnetic metals, the net moment's fall with pressure was within 12% of the measured one in two of them, but three times too small in YFe₂, and in 29 crystals whose d ln m/d ln V was 1 or more, another meta-GGA found no magnetic order in half, and typically differed by a factor of two in the rest."}, "notes": ["The remaining notes are on the crystal's structure and ground state.", "r²SCAN can give a metal moments that are too large, or that the real one lacks, and can choose the wrong order."], "values": {"log_moment_slope_with_log_volume": 0.42, "hydrostatic_bulk_modulus_GPa": 199}, "structure": {"cell": {"a": 2.829, "c": 19.811}, "sites": [["Fe", "2a", 0, 0, 0], ["Fe", "4e", 0, 0, 0.1439], ["Co", "4e", 0, 0, 0.2865], ["Co", "4e", 0, 0, 0.4288]], "relaxed_in": "r²SCAN", "starting_structure": "a calculated one from the Alexandria database"}, "ground_state": {"method": "r²SCAN", "program": "dft", "energy_above_hull_meV_per_atom": 0, "magnetic_order": "ferromagnetic"}, "notes_on_the_results": {"notes": ["With 2% less and more volume (steps of 0.02 in ln V), and the shape and atoms relaxed, in the same magnetic order, the pressure changes by +4.17 and −3.78 GPa, which is a bulk modulus of 199 GPa. Each 1% of volume changes a by 0.34% and c by 0.32%.", "The integral of the spin density's size, which is 2.56 μB per atom, changes by −0.83% when squeezed and by +0.84% when stretched, so d ln m/d ln V is 0.42. The net moment changes by −0.100 and +0.104 μB per formula unit."]}, "run_times": {"this_property": ["r²SCAN relaxation in a fixed cell, 5 runs (7 atoms, 1,152 k-points, spin-polarised): from 11 s (1 step) to 19 s (3 steps) on 16 vCPUs (AMD EPYC), summing to 79 s."]}}